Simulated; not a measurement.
{"formula": "Cs2TlInF6", "space_group": "Fm-3m", "property": "orbital make-up of the electronic states", "method": {"name": "r²SCAN, with Löwdin's projections of the states", "program": "our DFT code", "known_error": "In our tests on 61 crystals, our DFT code and VASP agreed within 0.05 eV on a centre and 1 point on a share nine times in ten, but another choice of orbitals often changes a share by 10 to 60% of itself, and typically moves a centre by 0.1 eV, or by 0.3 for an early metal's d and 0.7 for a metal's p."}, "notes": ["Our DFT code projects the states on free atoms' orbitals, made orthogonal by Löwdin's method, and our own script averages over energy, so counts and shares are approximate.", "A shell's centre is the mean energy of the middle 80% of its filled states, over all its element's atoms, and its marks are the means around their 10% and 90% points. Its count includes its share of the bonds, so a formally empty shell has one too.", "What a shell has below the lowest energy that is counted, as in the 2s bands of N, O and F, is left out, so its count can be short.", "Energies are from the valence-band top, and states are counted down to −12 eV, or −17 for Cs 5p, Tl 6s and In 5s. A shell may have gaps between its marks, so its centre is a mean and needn't be a level. Weight in a distant band can pull a mark far out, and the centre too.", "The shares of the highest filled and the lowest empty state are means over any states that are degenerate with them. Those within 0.3 eV can differ, since a flatter band nearby can outweigh that state.", "The rest of the states lies in shells that aren't named, such as most elements' outer s, or in no orbital, as between the atoms. Most metals' empty p shells aren't projected on, so their neighbours' counts and shares take in part of that weight.", "The empty d shell of Cs isn't projected on, so the other atoms' shares take in part of that weight.", "These states are calculated without spin–orbit coupling, which would split Cs 5p, In 5p and Tl 6p.", "The remaining notes are on the crystal's structure and ground state.", "Without spin–orbit coupling, the gap in r²SCAN of a halide of Tl or Pb is typically about 10% too narrow.", "With spin–orbit coupling a gap in r²SCAN is usually too narrow, so it needn't be nearer the real one than the gap without."], "structure": {"cell": {"a": 9.457}, "sites": [["Cs", "8c", 0.25, 0.25, 0.25], ["Tl", "4a", 0, 0, 0], ["In", "4b", 0.5, 0.5, 0.5], ["F", "24e", 0.28, 0, 0]], "relaxed_in": "r²SCAN", "starting_structure": "a calculated one from the Materials Project"}, "values": {"filled_shells": {"Cs 5p": {"electrons_per_atom": 5.9, "centre_eV": -6.66, "lower_mark_eV": -6.8, "upper_mark_eV": -6.2}, "Tl 6s": {"electrons_per_atom": 1.8, "centre_eV": -2.0, "lower_mark_eV": -5.2, "upper_mark_eV": -0.1}, "Tl 6p": {"electrons_per_atom": 0.4, "centre_eV": -3.93, "lower_mark_eV": -6.7, "upper_mark_eV": -2.5}, "In 5s": {"electrons_per_atom": 0.4, "centre_eV": -5.57, "lower_mark_eV": -5.9, "upper_mark_eV": -4.2}, "In 5p": {"electrons_per_atom": 0.6, "centre_eV": -4.01, "lower_mark_eV": -6.3, "upper_mark_eV": -2.4}, "F 2p": {"electrons_per_atom": 5.7, "centre_eV": -2.8, "lower_mark_eV": -4.5, "upper_mark_eV": -2.2}}, "shares_within_0.3_eV_of_the_valence_band_top_percent": {"Tl 6s": 51, "F 2p": 44, "In 5p": 1, "the rest": 4}, "shares_within_0.3_eV_of_the_conduction_band_bottom_percent": {"Tl 6p": 38, "In 5s": 24, "F 2p": 9, "Tl 6s": 2, "In 5p": 1, "the rest": 27}, "shares_of_the_highest_filled_state_percent": {"Tl 6s": 50, "F 2p": 46, "In 5s": 1, "the rest": 3}, "shares_of_the_lowest_empty_state_percent": {"Tl 6p": 39, "In 5s": 27, "F 2p": 8, "the rest": 27}}, "ground_state": {"method": "r²SCAN", "program": "our DFT code", "energy_above_hull_meV_per_atom": 0, "magnetic_order": "none"}, "notes_on_the_results": {"notes": ["The highest energy at which Cs 5p holds most of the states is −6.42 eV, and the next band begins 0.20 eV above that."]}, "run_times": {"this_property": ["Our DFT code, r²SCAN single point with density of states (10 atoms, 5×5×5 k-mesh, 10×10×10 k-mesh for the density of states): 8 s on 16 vCPUs (Intel Xeon)."]}}